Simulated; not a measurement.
{"material": "amorphous Si₇₀B₃₀ oxide", "family": "silicate glasses and oxynitrides", "design": {"base": "Si", "second": "B", "second_percent": 30, "third": null, "third_percent": 0, "fourth": null, "fourth_percent": 0, "nitrogen": 0}, "nominal_atomic_percent": {"B": 10.53, "O": 64.91, "Si": 24.56}, "method": "One cell of this glass, which learned potentials quenched from the melt and DFT then relaxed. One cell's values scatter about the glass's. Springs kept the hot anions from pairing. So fast a quench leaves more disorder than a real glass has, and the composition may really crystallise or unmix. VASP then calculated the cells in r²SCAN+rVV10 at one k-point, without spin. A cell counts as relaxed if no force is over 0.15 eV/Å. A learned potential proposes how the ions follow a strain or a field, and directions in which it slides are pinned. That can leave one cell's modulus a fifth too high. The moduli are Voigt's averages, an upper bound. Neighbours are counted within 1.32 times the cation's usual distance to its three nearest anions, and their means are over the cations. The mean bond length averages each kind of bond's median. The formation energy is from the elements' crystals and molecules, whose runs had their own cutoff and k-meshes, with no correction. The electrons' responses are plain r²SCAN's. The spectrum is of independent electrons on a finer mesh, with the empty bands raised by HSE06's shift. Tauc's line is fitted where α is 30,000 to 200,000 per cm, and no gap is given where it ends well below the cells' lowest transitions. The index is at 633 nm, from ε∞ in a finite field, with that spectrum's dispersion.", "check_against_measurements": {"summary": "Against measurements on dense films and bulk glasses of oxides and oxynitrides, this method's mean error, and its root-mean-square error in a change, were: density 1% low and 5% (45 cases); Young's modulus 18% low and 21% (29 cases); index 1% high and 3% (34 cases); dielectric constant κ 3% low and 37% (76 cases); Tauc gap 13% low and 23% (31 cases, and 1 with no value). Over amorphous materials of all sorts, they were 1% high and 2% for 50 bond lengths, and 1% high and 13% for 53 coordination numbers. No formation energy or thermal conductivity was compared.", "properties": {"density": {"bar": "met", "least_change_taken_as_resolved": "12%"}, "Young's modulus": {"bar": "missed, with an error in a change of 21% (23% among films), against a bar of 11% and 64% for predicting no change", "least_change_taken_as_resolved": "26%"}, "refractive index": {"bar": "missed, with an error in a change of 4.1% among films, against a bar of 3.5% and 19% for predicting no change", "least_change_taken_as_resolved": "7%"}, "dielectric constant κ": {"bar": "missed, with an error in a change of 37% (45% among films), against a bar of 15% and 90% for predicting no change", "least_change_taken_as_resolved": "45%"}, "Tauc gap": {"bar": "missed, with an error in a change of 23%, against a bar of 9% and 39% for predicting no change", "least_change_taken_as_resolved": "26%"}, "mean bond length": {"bar": "missed, with an error in a change of 2.7% among films, against a bar of 2% and 22% for predicting no change", "least_change_taken_as_resolved": "4%"}, "mean coordination number": {"bar": "missed, with an error in a change of 13% (15% among films), against a bar of 10% and 69% for predicting no change", "least_change_taken_as_resolved": "17%"}}}, "atoms_in_the_cell": {"B": 10, "O": 63, "Si": 24}, "density_g_per_cm3": 2.091, "youngs_modulus_gpa": 50.172, "mean_coordination": 3.706, "mean_bond_length_angstrom": 1.558, "formation_energy_ev_per_atom": -2.87, "static_dielectric_constant": 3.608, "refractive_index": 1.454, "tauc_gap_ev": 8.561, "bulk_modulus_gpa": 27.526, "shear_modulus_gpa": 20.971, "electronic_dielectric_constant": 2.093, "hse06_gap_between_levels_at_gamma_ev": 7.507, "failures": [], "structure_from_the_learned_potential": {"cubic_cell_side_angstrom": 11.231, "positions_angstrom": {"B": [[7.815, 8.262, 7.873], [0.075, 5.157, 7.443], [3.456, 4.675, 4.27], [5.227, 0.299, 6.01], [2.56, 6.191, 5.959], [5.433, 10.858, 2.039], [1.774, 4.688, 9.198], [8.611, 9.009, 0.785], [7.286, 9.421, 9.905], [5.812, 2.151, 4.463]], "O": [[0.665, 2.781, 4.306], [4.75, 5.058, 4.4], [6.534, 0.434, 1.848], [8.768, 11.137, 6.507], [2.009, 2.095, 6.411], [7.74, 9.628, 11.165], [0.718, 5.338, 8.627], [7.866, 5.293, 0.052], [7.533, 6.985, 8.255], [1.125, 8.165, 0.075], [2.956, 5.366, 9.347], [1.638, 7.152, 6.244], [3.598, 8.947, 10.808], [8.775, 1.847, 8.248], [8.994, 6.681, 2.944], [2.062, 1.356, 2.546], [1.619, 3.402, 9.603], [6.163, 10.698, 6.523], [10.6, 1.701, 6.329], [7.805, 8.653, 6.574], [3.558, 5.884, 6.841], [11.209, 6.03, 0.769], [2.474, 5.48, 4.798], [3.13, 3.534, 3.602], [4.186, 2.92, 9.548], [8.322, 9.124, 2.115], [0.296, 4.091, 6.63], [8.019, 4.405, 8.171], [6.575, 5.555, 6.265], [6.12, 3.063, 5.448], [10.529, 6.202, 7.01], [5.926, 9.487, 9.677], [1.446, 9.767, 9.363], [11.172, 8.049, 2.455], [8.125, 9.167, 8.864], [6.454, 6.266, 1.906], [6.737, 2.789, 9.724], [9.788, 4.092, 1.608], [5.502, 5.297, 8.549], [1.653, 10.726, 6.932], [4.083, 0.494, 6.695], [5.358, 4.703, 11.19], [4.289, 7.59, 8.733], [7.672, 2.833, 1.236], [6.881, 7.753, 3.901], [11.159, 8.792, 7.335], [4.168, 0.02, 1.72], [1.872, 10.575, 0.695], [5.925, 2.574, 3.175], [7.642, 10.174, 4.391], [10.684, 11.193, 8.318], [9.211, 3.325, 10.342], [5.801, 7.232, 10.874], [11.204, 5.587, 3.375], [10.567, 7.734, 4.953], [7.332, 5.005, 3.959], [2.678, 1.682, 0.083], [5.241, 2.272, 0.599], [9.692, 8.302, 0.313], [5.423, 0.892, 4.773], [5.679, 9.636, 2.586], [1.13, 3.781, 1.901], [2.552, 1.074, 8.763]], "Si": [[11.083, 7.654, 0.882], [4.057, 6.035, 8.372], [1.737, 2.85, 3.09], [10.472, 7.037, 3.508], [0.054, 7.497, 6.386], [6.367, 2.038, 1.72], [2.59, 0.792, 7.172], [7.123, 9.207, 3.213], [7.428, 6.411, 3.183], [7.611, 10.167, 5.999], [2.726, 0.594, 1.273], [4.882, 8.312, 10.06], [8.64, 3.912, 0.513], [6.175, 4.638, 5.017], [6.368, 5.892, 0.354], [0.576, 2.674, 5.913], [0.616, 10.093, 8.021], [2.747, 2.256, 9.832], [6.939, 5.552, 7.815], [2.031, 9.393, 10.826], [8.198, 3.081, 9.094], [5.409, 3.221, 10.534], [9.71, 0.86, 7.378], [11.163, 4.867, 1.91]]}}, "structure_relaxed_by_dft": {"cubic_cell_side_angstrom": 11.245, "positions_angstrom": {"B": [[7.841, 8.272, 7.876], [0.077, 5.165, 7.459], [3.46, 4.678, 4.274], [5.226, 0.296, 6.033], [2.555, 6.193, 5.965], [5.443, 10.873, 2.032], [1.776, 4.702, 9.228], [8.631, 9.014, 0.79], [7.306, 9.423, 9.915], [5.81, 2.15, 4.468]], "O": [[0.672, 2.787, 4.316], [4.755, 5.068, 4.406], [6.546, 0.439, 1.834], [8.767, 11.172, 6.509], [2.013, 2.094, 6.418], [7.751, 9.623, 11.181], [0.72, 5.343, 8.644], [7.876, 5.309, 0.046], [7.537, 6.998, 8.254], [1.142, 8.171, 0.089], [2.965, 5.375, 9.362], [1.625, 7.148, 6.25], [3.602, 8.967, 10.797], [8.791, 1.858, 8.261], [9.005, 6.685, 2.945], [2.06, 1.357, 2.549], [1.619, 3.418, 9.651], [6.168, 10.698, 6.53], [10.617, 1.713, 6.346], [7.842, 8.673, 6.576], [3.549, 5.883, 6.853], [11.236, 6.034, 0.777], [2.473, 5.476, 4.803], [3.138, 3.53, 3.61], [4.185, 2.924, 9.558], [8.336, 9.126, 2.121], [0.312, 4.102, 6.642], [8.031, 4.416, 8.182], [6.591, 5.558, 6.264], [6.123, 3.071, 5.446], [10.539, 6.208, 7.024], [5.945, 9.485, 9.679], [1.429, 9.773, 9.38], [11.188, 8.052, 2.461], [8.147, 9.175, 8.873], [6.471, 6.287, 1.899], [6.745, 2.802, 9.728], [9.799, 4.104, 1.61], [5.51, 5.303, 8.549], [1.659, 10.738, 6.952], [4.09, 0.497, 6.733], [5.371, 4.709, 11.194], [4.298, 7.597, 8.731], [7.67, 2.859, 1.238], [6.89, 7.758, 3.908], [11.171, 8.803, 7.34], [4.174, 0.025, 1.731], [1.882, 10.588, 0.69], [5.919, 2.563, 3.173], [7.647, 10.184, 4.394], [10.689, 11.205, 8.322], [9.218, 3.334, 10.357], [5.793, 7.239, 10.881], [11.213, 5.592, 3.384], [10.572, 7.739, 4.961], [7.331, 5.007, 3.949], [2.691, 1.682, 0.091], [5.249, 2.278, 0.593], [9.716, 8.308, 0.318], [5.413, 0.898, 4.799], [5.696, 9.649, 2.583], [1.135, 3.786, 1.91], [2.533, 1.089, 8.781]], "Si": [[11.106, 7.659, 0.885], [4.061, 6.039, 8.377], [1.743, 2.851, 3.097], [10.48, 7.044, 3.516], [0.045, 7.503, 6.395], [6.374, 2.045, 1.717], [2.592, 0.795, 7.193], [7.137, 9.213, 3.215], [7.437, 6.419, 3.184], [7.621, 10.184, 6.004], [2.733, 0.594, 1.279], [4.888, 8.323, 10.058], [8.65, 3.928, 0.514], [6.181, 4.645, 5.017], [6.373, 5.904, 0.348], [0.58, 2.685, 5.926], [0.61, 10.104, 8.03], [2.745, 2.264, 9.856], [6.949, 5.562, 7.818], [2.033, 9.403, 10.836], [8.209, 3.092, 9.104], [5.413, 3.225, 10.539], [9.718, 0.868, 7.385], [11.18, 4.87, 1.919]]}}, "run_times": ["melt and quench on the learned potential PET-MAD-S 1.6, 6 runs (97 to 102 atoms): 3,281 to 6,959 s each on 4 vCPUs (AMD EPYC, Intel Xeon).", "r²SCAN+rVV10 relaxation in VASP, 6 runs (97 to 102 atoms): 223 to 383 s each on 16 vCPUs (AMD EPYC, Intel Xeon).", "r²SCAN response to a field in VASP, 4 runs (97 atoms): 559 to 1,445 s each on 16 vCPUs (AMD EPYC, Intel Xeon).", "r²SCAN response to a field in VASP (again, by damped steps, as the Born charges had missed their sum rule), 3 runs (97 atoms): 922 to 2,147 s each on 16 vCPUs (AMD EPYC, Intel Xeon).", "r²SCAN+rVV10 force constants in VASP, 4 runs (97 atoms): 377 to 659 s each on 16 vCPUs (AMD EPYC, Intel Xeon).", "r²SCAN+rVV10 elastic constants in VASP, 5 runs (97 to 102 atoms): 643 to 1,314 s each on 16 vCPUs (AMD EPYC, Intel Xeon).", "HSE06 levels in VASP, 4 runs (97 atoms): 81 to 156 s each on 16 vCPUs (AMD EPYC, Intel Xeon).", "r²SCAN optical spectrum in VASP, 4 runs (97 atoms): 311 to 450 s each on 16 vCPUs (Intel Xeon).", "r²SCAN+rVV10 elastic constants in VASP, with no result: 606 s on 16 vCPUs (Intel Xeon)."]}